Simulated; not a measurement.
{"formula": "Ag2BeSiSe4", "space_group": "I-4", "property": "electronic permittivity and Born charges", "method": {"name": "HSE06 perturbation theory, with the ions held, on the structure from r²SCAN", "program": "dft", "known_error": "In our tests of HSE06 on 19 crystals without moments, the electronic permittivity was typically 2% from the measured one, and at worst 35% too low."}, "notes": ["The indices and the reflectance, at normal incidence, hold well below the gap and above the vibrations, and the polarisability is by Clausius and Mossotti's relation. A single permittivity is a mean over directions, and the single index and the reflectance follow from the mean electronic permittivity. The principal indices are listed lowest first, and the birefringence is their spread.", "Tensors have x along a and y in the plane of a and b, and a Born tensor is that of the atom at its site's listed position, with a row for each direction of the field. An element's sites are numbered in the structure's order.", "The structure's stability wasn't tested in HSE06.", "The remaining notes are on the crystal's structure and ground state.", "r²SCAN puts Cu's and Ag's filled d levels too high, so such a compound's gap is typically 0.6 to 1.1 eV too narrow, and can close."], "structure": {"cell": {"a": 5.907, "c": 10.243}, "sites": [["Ag", "2a", 0, 0, 0], ["Ag", "2c", 0, 0.5, 0.25], ["Be", "2b", 0, 0, 0.5], ["Si", "2d", 0, 0.5, 0.75], ["Se", "8g", 0.1946, 0.2484, 0.6219]], "relaxed_in": "r²SCAN", "starting_structure": "a calculated one from the Alexandria database"}, "values": {"electronic_permittivity": 6.46, "refractive_index": 2.54, "principal_refractive_indices": [2.488, 2.567, 2.567], "birefringence": 0.079, "reflectance_below_the_gap": 0.189, "electronic_polarisability_Å3_per_formula_unit": 27.5, "electronic_permittivity_tensor": [[6.59, 0, 0], [0, 6.59, 0], [0, 0, 6.19]], "born_charges_e": [{"site": "Ag1", "mean": 1.12, "tensor": [[1.2, -0.02, 0], [0.02, 1.2, 0], [0, 0, 0.96]]}, {"site": "Ag2", "mean": 1.2, "tensor": [[1.38, 0.06, 0], [-0.06, 1.38, 0], [0, 0, 0.85]]}, {"site": "Be", "mean": 1.84, "tensor": [[1.83, -0.36, 0], [0.36, 1.83, 0], [0, 0, 1.87]]}, {"site": "Si", "mean": 2.73, "tensor": [[2.71, -0.05, 0], [0.05, 2.71, 0], [0, 0, 2.77]]}, {"site": "Se", "mean": -1.72, "tensor": [[-1.59, 0.22, 0.06], [0.04, -1.96, -0.66], [0, -0.54, -1.61]]}]}, "ground_state": {"method": "r²SCAN", "program": "dft", "energy_above_hull_meV_per_atom": 17, "magnetic_order": "none"}, "run_times": {"this_property": ["HSE06 single point (8 atoms, 3×3×3 k-mesh): 10 s on 16 vCPUs (AMD EPYC).", "HSE06 DFPT permittivity and Born charges with their ground state (8 atoms, 3×3×3 k-mesh, 4×4×4 k-mesh for the field's response in a reduced basis, 8×8×8 k-mesh for the sum of the electric susceptibility, 2×2×2 k-mesh for the exact exchange in that response): 7.4 min on 32 vCPUs (AMD EPYC).", "Together these used 4.0 vCPU-hours."]}}